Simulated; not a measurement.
{"formula": "FeCo6Al5", "space_group": "Cmmm", "property": "relaxed structure and formation energy", "method": {"name": "r²SCAN", "program": "dft", "known_error": "On magnetic metals in our tests, it missed measured formation enthalpies by 0.08 eV per atom and volumes by 2% on average."}, "notes": ["A learned potential took the relaxation's first steps, and DFT finished it. No distortion of lower symmetry was looked for, except any that an order of spins or orbitals brings, so the crystal may be unstable against one.", "The hull is built from a list of measured and predicted phases of these elements, in the same method. Most of those were relaxed by a learned potential and then loosely by DFT, which in a few left the potential's cell as it was.", "In our tests the cohesive energies of 22 transition metals missed by 0.4 eV per atom on average, and a compound carries its elements' errors in proportion.", "The states at the Fermi level are averaged over about 0.1 eV.", "A label such as Co1 counts that element's sites, in the structure's order.", "The formation energy is relative to ferromagnetic bcc Fe, ferromagnetic fcc Co (lower in r²SCAN than its usual form) and fcc Al.", "Our list of phases has no other structure of this formula, so none was compared.", "r²SCAN puts the magnetic metals Cr, Fe and Co too low in energy beside many of their compounds, so one that has been made can seem unstable, most of all where that element is among its competing phases. In our tests, the formation energies of CoSb, Co₂P, Zr₂Co, HfCo₂, FeGe, FeSi and Cr₃Si lay about 0.1 to 0.2 eV per atom above measured ones, but those of Pt's alloys with Cr or Fe (CrPt₃, FePt, FePt₃ and Fe₃Pt) lay about as far below.", "r²SCAN can give a metal moments that are too large, or that the real one lacks, and can choose the wrong order."], "structure": {"cell": {"a": 4.038, "b": 12.132, "c": 5.589}, "sites": [["Fe", "2a", 0, 0, 0], ["Co", "4l", 0, 0.5, 0.2484], ["Co", "8n", 0, 0.1655, 0.2493], ["Al", "2d", 0, 0, 0.5], ["Al", "4i", 0, 0.3335, 0], ["Al", "4j", 0, 0.3322, 0.5]], "relaxed_in": "r²SCAN", "before_relaxation": {"source": "a calculated one from the Alexandria database", "space_group": "Cmmm", "cell": {"a": 4.03, "b": 12.107, "c": 5.698}, "sites": [["Fe", "2a", 0, 0, 0], ["Co", "4l", 0, 0.5, 0.2473], ["Co", "8n", 0, 0.1661, 0.2483], ["Al", "2d", 0, 0, 0.5], ["Al", "4i", 0, 0.3345, 0], ["Al", "4j", 0, 0.333, 0.5]]}}, "values": {"formation_energy_eV_per_atom": -0.459, "energy_above_hull_meV_per_atom": 31, "cohesive_energy_eV_per_atom": 4.71, "band_gap_eV": 0.0, "states_at_fermi_level_per_eV_per_atom": 0.31, "unenhanced_sommerfeld_coefficient_mJ_per_K2_per_mol_of_atoms": 0.73, "density_g_per_cm3": 6.6, "volume_Å3_per_atom": 11.41, "magnetic_order": "antiferromagnetic", "kind_of_order_is_decided_in_this_method": true, "net_moment_μB_per_formula_unit": 0.0, "dimensions_of_bonding": 3, "is_polar": false, "nearest_neighbours_Å": {"Fe–Co": 2.44, "Co–Al": 2.45}, "neighbours": {"Fe": "8 Co (4 at 2.44 and 4 at 2.45 Å) and 6 Al (2 at 2.79 and 4 at 2.86 Å)", "Co1": "2 Fe at 2.45 Å, 6 Al (2 at 2.45, 2 at 2.46 and 2 at 2.47 Å) and 6 Co (1 at 2.78, 1 at 2.81 and 4 at 2.85 Å)", "Co2": "1 Fe at 2.44 Å, 7 Al (3 at 2.45, 3 at 2.46 and 1 at 2.47 Å) and 6 Co at 2.79 to 2.88 Å", "Al1": "8 Co (4 at 2.45 and 4 at 2.46 Å), 2 Fe at 2.79 Å and 4 Al at 2.87 Å", "Al2": "8 Co (6 at 2.45 and 2 at 2.47 Å), 4 Al (2 at 2.79 and 2 at 2.86 Å) and 2 Fe at 2.86 Å", "Al3": "8 Co (6 at 2.46 and 2 at 2.47 Å) and 6 Al (2 at 2.79, 2 at 2.84 and 2 at 2.87 Å)"}, "lowest_mixture_of_other_formulas": [{"formula": "CoAl", "space_group": "Pm-3m", "share_of_atoms": 0.667, "formation_energy_eV_per_atom": -0.537, "structure_is_from": "the Materials Project"}, {"formula": "Co2FeAl", "space_group": "Fm-3m", "share_of_atoms": 0.333, "formation_energy_eV_per_atom": -0.393, "structure_is_from": "the Materials Project"}], "energy_above_that_mixture_meV_per_atom": 31}, "notes_on_the_results": {"notes": ["The relaxed crystal is itself among the listed phases, one from Alexandria."]}, "run_times": {"relaxation_and_ground_state": ["The learned potential PET-OMat, first guess at the structure, which DFT may not use (12 atoms): 9 s on 4 vCPUs (AMD EPYC).", "r²SCAN single point, 11 runs (12 atoms): from 21 s (320 k-points, light settings) to 5.0 min (320 k-points, spin-polarised, light settings) on 4 vCPUs (AMD EPYC), summing to 25 min.", "r²SCAN single point, 30 runs (spin-polarised): from 22 s (24 atoms, 160 k-points, light settings) to 6.2 min (12 atoms, 320 k-points, light settings) on 16 vCPUs, summing to 44 min.", "r²SCAN relaxation, 3 runs (spin-polarised, 5 steps): from 63 s (24 atoms, 162 k-points) to 98 s (24 atoms, 140 k-points) on 16 vCPUs, summing to 4.2 min.", "r²SCAN single point, with its SCF unconverged (12 atoms, 320 k-points, spin-polarised, light settings): 6.3 min on 4 vCPUs (AMD EPYC).", "r²SCAN single point with band energies (24 atoms, 324 k-points, bands at 147 k-points, spin-polarised): 64 s on 16 vCPUs (AMD EPYC).", "Together these used 15 vCPU-hours."]}}